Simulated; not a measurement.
{"formula": "BaPdP", "space_group": "P2_1/c", "property": "Bader charges", "method": {"name": "r²SCAN+rVV10, with Bader's analysis of the density", "program": "our DFT code", "known_error": "In our tests on over 100 crystals, our DFT code's and VASP's mean charges of an element differed by 0.01 e in the median, and by about 0.3 e at most, in perchlorates, where our DFT code's match a calculation with all the electrons."}, "notes": ["A Bader charge is not an oxidation state: in a salt it's usually smaller, and in an alloy it also counts how the atoms share the space.", "Our own script averages the atoms' charges, and gives any maximum of the density on a bond between two like atoms of a non-metal or metalloid to those atoms."], "caution": "The crystal's structure or ground state is in some doubt; see the notes after the results.", "structure": {"cell": {"a": 6.209, "b": 7.78, "c": 7.862, "beta": 128.26}, "sites": [["Ba", "4e", 0.1295, 0.0189, 0.3178], ["Pd", "4e", 0.5002, 0.623, 0.38], ["P", "4e", 0.4258, 0.6741, 0.6378]], "relaxed_in": "r²SCAN+rVV10", "starting_structure": "a calculated one from the Materials Project"}, "values": {"mean_charges_e": {"Ba": 1.3, "Pd": -0.47, "P": -0.83}, "mean_basin_volumes_Å3": {"Ba": 27.4, "Pd": 22.2, "P": 25.0}}, "ground_state": {"method": "r²SCAN+rVV10", "program": "our DFT code", "energy_above_hull_meV_per_atom": 9, "magnetic_order": "none"}, "notes_on_the_results": {"notes": ["The remaining notes are on the crystal's structure and ground state.", "The crystal lies 9 meV per atom above another structure of this formula, one built by analogy with a form of BaPtP, in space group P2_13.", "In r²SCAN+rVV10, a gap as narrow as this crystal's is often half the real one, or less."]}, "run_times": {"this_property": ["Our DFT code, r²SCAN+rVV10 single point with Bader charges (12 atoms, 126 k-points): 18 s on 16 vCPUs (Intel Xeon)."]}}